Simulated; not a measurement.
{"property": "binding energies and charge levels of a defect pair", "host": "diamond", "formula": "C", "space_group": "Fd-3m", "defect": "As on a site of C next to Mg on a site of C", "symbol": "As_C–Mg_C", "method": "The defects' values and the gaps are calculated by DFT, and not measured. The main ones are the hybrid HSE06's, with r²SCAN's beside them where those were obtained. The program is the DFT code, a plane-wave PAW code, at 420 eV, with one mean-value k-point in each supercell. In every functional the cell is held at r²SCAN's lattice, and the host's sites and the distances between them are r²SCAN's. At each charge r²SCAN relaxed many starts in the small cell (sites, bonds made or broken, spins and random moves), and the best of those in the main cell. HSE06 then relaxed the best few at the charges that might be stable, with further starts where a carrier might settle on one atom. In the main cell the lowest states' energies add r²SCAN's change from that k-point to a 2×2×2 mesh. Charged cells have Kumagai and Oba's correction (Phys. Rev. B 89, 195205), by our own code, with the static permittivity. Band edges are the perfect crystal's in the same functional, a hybrid's from a coarse mesh plus r²SCAN's change to a fine one, and they aren't shifted to the measured gap. As a check of the size, r²SCAN's lowest structures were relaxed again in the large cell. There is no spin–orbit coupling, dispersion term or vibrational energy. Each run's spin is collinear and fixed. Open shells with no net spin were tried only on dangling bonds in a covalent crystal, or where some moments had turned over by themselves. Holes on separate anions were mostly tried only with parallel spins, so their net spin is undecided.", "known_error": "Against 60 measured levels of pairs, most of them in Si and none a deep one in an oxide, this method's HSE06 missed by 0.09 eV on average and by at most 0.42, so close levels or spins may be in the wrong order, and 14 of the 60 came out metastable or at or beyond a band's edge. Against 18 measured binding energies HSE06 missed by 0.21 eV on average and by at most 0.74, nearly always binding too strongly. Other functionals' values weren't checked against measurements. Levels in wide-gap oxides and nitrides are probably less sure, since they move with the share of exact exchange. The large cell moved about 95% of r²SCAN's levels and bindings by 0.09 eV or less, though it tends to move a layered host's further. Searching 61 defects again, with three times the random moves, found a lower state in HSE06 for 5 of them, by 0.2 to 0.5 eV, and at 7 of 183 stable charges.", "definitions": "The two parts are nearest neighbours of their kinds of site, and an interstitial lies beside its partner or on an atom beside it. A binding energy is the separate parts' energy less the pair's, so it's positive where they attract. At a fixed charge the parts share it in the cheapest way that their counted states allow, which may leave a hole (h⁺) or an electron (e⁻) to the crystal. At a given Fermi level each has its own stable charge, and electrons come and go at that level. A neutral defect is the lowest of its neutral state and its charged ones with their carriers given to the crystal, at the band's edge or self-trapped. Each charge has the lowest sites, shape and spin that were found for it, so a level may join states on unlike sites. Levels are thermodynamic. Stable charges, structures and unlabelled values are HSE06's. A level at or just beyond an edge is of a localised state, and may lie inside the real gap, above all where HSE06's is too narrow. Another functional's values are for the same charges, from its own valence band, and may lie outside its own gap. They're left out where no such state was obtained in it, or its lowest isn't counted. A state isn't counted if a carrier has over 30% of its weight spread on the far half of the atoms, so shallow, hydrogen-like levels are missing, and such a donor or acceptor shows as charged across the gap. Nor is one in which the host breaks down at an extreme charge, by joining its anions with more holes than the parts bring or by further atoms leaving their sites, though most that have a milder charge's shape do count, as do most pairs with v_O at +2. Such states weren't searched in full. A state's energy is its cell's less the perfect cell's, with its electrons exchanged at the valence band's top and no reservoir for its atoms. Its nearest atoms are in Å from its middle. An atom's moment is the spin in its share of the cell, which can be a neighbour's dangling bond's. A small v is a vacancy.", "notes_with_values_in_HSE06_unless_they_name_another_method": [], "band_gap_eV": {"HSE06": 5.3, "r2SCAN": 4.36}, "binding_energies": {"at_fixed_charge": [{"reaction": "As_C(+1) + Mg_C(0) → As_C–Mg_C(+1)", "binding_eV": {"HSE06": 2.7, "r2SCAN": 2.66, "r2SCAN_in_the_large_cell": 2.68}}, {"reaction": "As_C(+1) + Mg_C(-1) → As_C–Mg_C(0)", "binding_eV": {"HSE06": 2.42, "r2SCAN": 2.46, "r2SCAN_in_the_large_cell": 2.5}}, {"reaction": "As_C(+1) + Mg_C(-2) → As_C–Mg_C(-1)", "binding_eV": {"HSE06": 2.1, "r2SCAN": 2.16, "r2SCAN_in_the_large_cell": 2.23}}], "by_fermi_level_in_HSE06": [{"fermi_level": "the valence band's top", "reaction": "As_C(+1) + Mg_C(+1) + e⁻ → As_C–Mg_C(+1)", "binding_eV": {"HSE06": 1.39}}, {"fermi_level": "mid-gap", "reaction": "As_C(+1) + Mg_C(-1) → As_C–Mg_C(0)", "binding_eV": {"HSE06": 2.42}}, {"fermi_level": "the conduction band's bottom", "reaction": "As_C(0) + Mg_C(-2) → As_C–Mg_C(-1) + e⁻", "binding_eV": {"HSE06": 1.89}}], "between_neutral_defects_in_HSE06": {"binding_eV": {"HSE06": 5.41}, "with_their_carriers_in_the_crystal": []}, "further_apart_in_r2SCAN": {"charge": -1, "about": "Some pairings beyond nearest neighbours, on the nearest pair's kinds of site, each relaxed once at its spin, with no search. A negative energy means that it's bound more strongly.", "pairings": [{"sites_apart_Å": 2.52, "energy_above_the_nearest_pair_eV": {"r2SCAN": 0.01}}, {"sites_apart_Å": 2.95, "energy_above_the_nearest_pair_eV": {"r2SCAN": 0.25}}, {"sites_apart_Å": 3.56, "energy_above_the_nearest_pair_eV": {"r2SCAN": 0.76}}]}}, "stable_charges_in_HSE06": [1, 0, -1], "charge_transition_levels": [{"transition": "(+1/0)", "above_valence_band_eV": {"HSE06": 2.38, "r2SCAN": 1.88, "r2SCAN_in_the_large_cell": 1.87}, "below_conduction_band_in_HSE06_eV": 2.92}, {"transition": "(0/-1)", "above_valence_band_eV": {"HSE06": 3.24, "r2SCAN": 2.8, "r2SCAN_in_the_large_cell": 2.77}, "below_conduction_band_in_HSE06_eV": 2.06}], "parts_alone": {"As_C": {"stable_charges_in_HSE06": [1, 0], "charge_transition_levels": [{"transition": "(+1/0)", "above_valence_band_eV": {"HSE06": 5.09, "r2SCAN": 4.33, "r2SCAN_in_the_large_cell": 4.23}, "below_conduction_band_in_HSE06_eV": 0.21}]}, "Mg_C": {"stable_charges_in_HSE06": [1, 0, -1, -2], "charge_transition_levels": [{"transition": "(+1/0)", "above_valence_band_eV": {"HSE06": 1.32, "r2SCAN": 0.88, "r2SCAN_in_the_large_cell": 0.88}, "below_conduction_band_in_HSE06_eV": 3.99}, {"transition": "(0/-1)", "above_valence_band_eV": {"HSE06": 2.1, "r2SCAN": 1.68, "r2SCAN_in_the_large_cell": 1.69}, "below_conduction_band_in_HSE06_eV": 3.2}, {"transition": "(-1/-2)", "above_valence_band_eV": {"HSE06": 2.92, "r2SCAN": 2.5, "r2SCAN_in_the_large_cell": 2.5}, "below_conduction_band_in_HSE06_eV": 2.38}]}}, "states": [{"method": "HSE06, with r²SCAN's change to the finer mesh in its energy", "charge": 3, "stable_for_fermi_levels_eV": null, "net_spin_μB": 2, "structure": "One As lies on a 4-fold site of C, with 3 C at 1.82 to 1.83 Å and 1 Mg at 2.29 Å. One Mg lies between the sites, with 9 C at 1.87 to 2.16 Å and 1 As at 2.29 Å. A 4-fold site of C is empty, 1.27 Å from the As and 1.02 Å from the Mg. Those two atoms are 2.29 Å apart. Its largest moments, in μB, are 0.41 on C, 0.30 on C, 0.29 on C and 0.10 on Mg.", "energy_eV": {"HSE06": -6263.08}, "of_which_Kumagai_Oba_correction_eV": 3.218}, {"method": "HSE06, with r²SCAN's change to the finer mesh in its energy", "charge": 2, "stable_for_fermi_levels_eV": null, "net_spin_μB": 1, "structure": "One As lies 0.35 Å from a 4-fold site of C, with 4 C at 1.84 to 2.34 Å and 1 Mg at 2.25 Å. One Mg lies between the sites, with 9 C at 1.84 to 2.13 Å and 1 As at 2.25 Å. A 4-fold site of C is empty, 1.19 Å from the As and 1.06 Å from the Mg. Those two atoms are 2.25 Å apart. Its largest moments, in μB, are 0.28 on C and 0.27 on C.", "energy_eV": {"HSE06": -6264.241}, "of_which_Kumagai_Oba_correction_eV": 1.584}, {"method": "HSE06, with r²SCAN's change to the finer mesh in its energy", "charge": 1, "stable_for_fermi_levels_eV": [0.0, 2.38], "net_spin_μB": 0, "structure": "One As lies 0.42 Å from a 4-fold site of C, with 6 C at 1.86 to 2.31 Å and 1 Mg at 2.21 Å. One Mg lies between the sites, with 9 C at 1.84 to 2.11 Å and 1 As at 2.21 Å. A 4-fold site of C is empty, 1.12 Å from the As and 1.09 Å from the Mg. Those two atoms are 2.21 Å apart.", "energy_eV": {"HSE06": -6264.786}, "of_which_Kumagai_Oba_correction_eV": 0.517, "nearest_atoms": ["As 0.64 -0.64 0.64", "Mg -0.63 0.63 -0.63", "C -0.95 -1.15 -0.95", "C 1.15 0.95 -0.95", "C -0.95 0.95 1.15", "C -1.84 -0.08 -1.84", "C 0.08 1.84 -1.84", "C -1.84 1.84 0.08", "C 1.83 0.15 1.83", "C -0.15 -1.83 1.83", "C 1.83 -1.83 -0.15", "C -0.88 0.88 -2.72", "C -2.72 0.88 -0.88", "C -0.88 2.72 -0.88"]}, {"method": "HSE06, with r²SCAN's change to the finer mesh in its energy", "charge": 0, "stable_for_fermi_levels_eV": [2.38, 3.24], "net_spin_μB": 1, "structure": "One As lies 0.30 Å from a 4-fold site of C, with 3 C at 1.83 Å and 1 Mg at 2.20 Å. One Mg lies 0.97 Å from a 4-fold site of C, with 9 C at 1.82 to 2.19 Å and 1 As at 2.20 Å. Those two atoms are 2.20 Å apart. Its largest moments, in μB, are 0.25 on As, 0.14 on C, 0.14 on C and 0.13 on C.", "energy_eV": {"HSE06": -6262.401}, "of_which_Kumagai_Oba_correction_eV": 0, "nearest_atoms": ["As -0.64 0.64 -0.64", "Mg 0.64 -0.64 0.64", "C 1.09 1.07 1.09", "C -1.07 -1.09 1.09", "C 1.09 -1.09 -1.07", "C -1.79 -0.20 -1.79", "C 0.20 1.79 -1.79", "C -1.79 1.79 0.20", "C -0.01 -1.91 1.91", "C 1.91 0.01 1.91", "C 1.91 -1.91 -0.01"]}, {"method": "HSE06, with r²SCAN's change to the finer mesh in its energy", "charge": -1, "stable_for_fermi_levels_eV": [3.24, 5.3], "net_spin_μB": 0, "structure": "One Mg lies 0.85 Å from a 4-fold site of C, with 9 C at 1.81 to 2.27 Å and 1 As at 2.17 Å. One As lies on a 4-fold site of C, with 3 C at 1.81 Å and 1 Mg at 2.17 Å. Those two atoms are 2.17 Å apart.", "energy_eV": {"HSE06": -6259.162}, "of_which_Kumagai_Oba_correction_eV": 0.094, "nearest_atoms": ["Mg 0.63 -0.63 -0.63", "As -0.63 0.63 0.63", "C 1.20 1.00 -1.20", "C -1.00 -1.20 -1.20", "C 1.20 -1.20 1.00", "C 0.25 1.75 1.75", "C -1.75 -0.25 1.75", "C -1.75 1.75 -0.25", "C 1.97 -0.05 -1.97", "C 0.05 -1.97 -1.97", "C 1.97 -1.97 -0.05"]}, {"method": "HSE06, with r²SCAN's change to the finer mesh in its energy", "charge": -2, "stable_for_fermi_levels_eV": null, "net_spin_μB": 1, "structure": "One As lies 0.30 Å from a 4-fold site of C, with 3 C at 1.83 to 1.84 Å and 1 Mg at 2.23 Å. One Mg lies 0.99 Å from a 4-fold site of C, with 9 C at 1.82 to 2.23 Å and 1 As at 2.23 Å. Those two atoms are 2.23 Å apart. Of the host's other atoms, these have drawn apart: C–C from 1.54 to 2.07 Å. Its largest moments, in μB, are 0.35 on C and 0.27 on C.", "energy_eV": {"HSE06": -6252.814}, "of_which_Kumagai_Oba_correction_eV": 0.752}], "search": {"charges_tried": [-3, -2, -1, 0, 1, 2, 3], "r2SCAN_relaxations_in_the_small_cell": 297, "r2SCAN_relaxations_in_the_main_cell": 21, "HSE06_relaxations": 9}, "host_crystal": {"lattice": "relaxed in r²SCAN", "primitive_cell_Å": ["0.0000 1.7800 -1.7800", "-1.7800 -1.7800 0.0000", "0.0000 1.7800 1.7800"], "atoms_Å": ["C -1.3350 0.4450 -1.3350", "C -0.4450 1.3350 1.3350"], "static_permittivity_in_r2SCAN_xx_yy_zz": [5.8, 5.8, 5.8], "supercells": {"small": {"atoms": 96, "nearest_image_Å": 8.7}, "main": {"atoms": 216, "nearest_image_Å": 10.7, "matrix": [[-3, 0, 3], [-3, 0, -3], [-3, -6, -3]], "k_point": [0.23, -0.23, -0.25]}, "large": {"atoms": 512, "nearest_image_Å": 14.2}}}, "run_times": ["search of many r²SCAN relaxations, four at a time, in the small cell, 11 runs (96 atoms): 387 to 909 s each on 16 vCPUs (AMD EPYC, Intel Xeon).", "r²SCAN relaxation, in the main cell, 25 runs: 29 to 154 s each on 8 vCPUs (AMD EPYC).", "HSE06 band edges, in the primitive cell (2 atoms): 8 s on 32 vCPUs (AMD EPYC).", "r²SCAN band edges, in the primitive cell, 2 runs (2 atoms): 6 to 27 s each on 32 vCPUs (AMD EPYC).", "HSE06 relaxation, in the main cell, 10 runs: 4 to 12 s each on one H100.", "r²SCAN single point, in the main cell on 2×2×2 k-points, 20 runs: 36 to 124 s each on 16 vCPUs (AMD EPYC).", "r²SCAN single point, in the main cell, 7 runs: 26 to 59 s each on 8 vCPUs (AMD EPYC).", "r²SCAN relaxation, in the large cell: 44 s on 32 vCPUs (AMD EPYC).", "r²SCAN relaxation, in the large cell, 3 runs: 6 to 8 s each on one H100."]}